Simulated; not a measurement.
{"formula": "Sr2P2Se6", "space_group": "P2_1/c", "property": "phonon spectrum", "method": {"name": "harmonic phonons by finite displacements in r²SCAN+rVV10", "program": "The DFT code for the forces and phonopy 4.13 for the interpolation, with our own scripts for the force constants and sums", "known_error": "In our tests of r²SCAN on insulators without moments, the highest optical frequency at Γ, without any longitudinal shift, was typically 1.3% from the measured one (91 crystals) and the entropy at 298 K 1.2% (62), with nine in ten within about 6 and 4%, but one soft polar mode was 30% too low."}, "notes": ["The force constants are from frozen waves at 8 distinct wavevectors, on a superlattice that is at least 13 Å across.", "The LO–TO splitting is from Born charges and ε∞ found by perturbation theory with r²SCAN.", "The sums over the modes are given whether or not the crystal survives to each temperature, and leave out anharmonicity and thermal expansion.", "An instability between the calculated wavevectors could be missed, as could a weak one to a uniform strain.", "The Debye temperature is that of a Debye spectrum with the same mean frequency, and can lie far from the usual one, which rests on the sound waves.", "The dispersion's lines are in the reciprocal axes of the conventional cell, and run from Γ up to the wave that doubles the primitive cell. A point with * is interpolated, which is least sure for the lowest branches, and can make a real mode imaginary. At ζ = 0 the longitudinal modes have their shift for that direction.", "Wavevectors q are in the reciprocal axes of the conventional cell.", "The remaining notes are on the crystal's structure and ground state.", "The gap in r²SCAN+rVV10 is typically 20 to 30% too narrow, by our tests."], "values": {"has_imaginary_modes": false, "highest_frequency_cm-1": 485, "optical_frequencies_at_gamma_cm-1": [56, 58, 59, 60, 66, 67, 72, 76, 76, 82, 86, 86, 90, 94, 95, 97, 101, 101, 104, 108, 108, 111, 117, 118, 119, 120, 123, 125, 128, 131, 133, 139, 140, 141, 145, 149, 156, 158, 158, 168, 169, 185, 188, 222, 223, 299, 302, 448, 453, 454, 458, 465, 470, 472, 473, 476, 485], "frequencies_at_zone_boundary_cm-1": {"q = (1/2, 0, 0)": [31, 38, 43, 48, 48, 58, 61, 63, 68, 70, 74, 79, 81, 81, 83, 85, 92, 92, 97, 98, 99, 103, 109, 111, 115, 115, 119, 121, 128, 128, 132, 135, 137, 138, 142, 144, 145, 148, 150, 155, 160, 162, 163, 164, 185, 189, 221, 222, 298, 305, 452, 454, 456, 461, 465, 468, 472, 474, 478, 483], "q = (0, 0, 1/2)": [35, 35, 37, 37, 54, 54, 63, 63, 69, 69, 71, 71, 85, 85, 87, 87, 93, 93, 98, 98, 105, 105, 109, 109, 111, 111, 121, 121, 127, 127, 129, 129, 135, 135, 136, 136, 144, 144, 152, 152, 162, 162, 166, 166, 188, 188, 222, 222, 302, 302, 450, 450, 456, 456, 468, 468, 474, 474, 483, 483], "q = (0, 1/2, 0)": [36, 36, 45, 45, 58, 58, 62, 62, 66, 66, 73, 73, 80, 80, 81, 81, 95, 95, 101, 101, 108, 108, 109, 109, 113, 113, 118, 118, 126, 126, 128, 128, 134, 134, 138, 138, 142, 142, 155, 155, 158, 158, 166, 166, 188, 188, 223, 223, 302, 302, 449, 449, 458, 458, 473, 473, 474, 474, 480, 480], "q = (0, 1/2, 1/2)": [38, 38, 46, 46, 48, 48, 60, 60, 72, 72, 80, 80, 81, 81, 84, 84, 92, 92, 100, 100, 105, 105, 108, 108, 115, 115, 118, 118, 125, 125, 130, 130, 132, 132, 141, 141, 145, 145, 154, 154, 158, 158, 165, 165, 188, 188, 223, 223, 301, 301, 450, 450, 456, 456, 472, 472, 476, 476, 479, 479], "q = (1/2, 0, 1/2)": [39, 39, 47, 47, 54, 54, 58, 58, 68, 68, 77, 77, 81, 81, 86, 86, 91, 91, 96, 96, 101, 101, 109, 109, 119, 119, 125, 125, 126, 126, 129, 129, 134, 134, 142, 142, 150, 150, 153, 153, 161, 161, 163, 163, 187, 187, 221, 221, 301, 301, 456, 456, 460, 460, 463, 463, 472, 472, 481, 481], "q = (1/2, 1/2, 0)": [40, 40, 46, 46, 51, 51, 63, 63, 67, 67, 70, 70, 80, 80, 84, 84, 89, 89, 102, 102, 107, 107, 109, 109, 117, 117, 124, 124, 127, 127, 132, 132, 138, 138, 142, 142, 147, 147, 152, 152, 159, 159, 162, 162, 187, 187, 222, 222, 302, 302, 453, 453, 460, 460, 468, 468, 475, 475, 479, 479], "q = (1/2, 1/2, 1/2)": [42, 42, 44, 44, 52, 52, 59, 59, 68, 68, 75, 75, 76, 76, 84, 84, 90, 90, 99, 99, 101, 101, 115, 115, 119, 119, 122, 122, 130, 130, 132, 132, 134, 134, 146, 146, 147, 147, 151, 151, 160, 160, 163, 163, 186, 186, 222, 222, 301, 301, 456, 456, 459, 459, 468, 468, 473, 473, 479, 479]}, "dispersion_cm-1": {"(ζ, 0, 0)": {"ζ = 0": [0, 0, 0, 56, 58, 59, 61, 66, 67, 72, 76, 76, 82, 86, 86, 90, 94, 95, 97, 101, 104, 105, 108, 111, 117, 117, 119, 119, 120, 124, 125, 128, 131, 133, 139, 140, 141, 149, 151, 157, 158, 158, 168, 169, 187, 188, 222, 223, 301, 302, 452, 453, 455, 458, 465, 470, 473, 476, 476, 485], "ζ = 1/4*": [19, 25, 45, 47, 51, 58, 58, 64, 67, 73, 74, 76, 79, 84, 88, 89, 90, 93, 94, 97, 102, 105, 109, 114, 115, 116, 118, 121, 124, 126, 130, 132, 135, 136, 140, 140, 144, 149, 150, 154, 160, 160, 165, 166, 186, 188, 221, 222, 300, 303, 452, 455, 455, 459, 464, 471, 472, 475, 477, 483], "ζ = 1/2": [31, 38, 43, 48, 48, 58, 61, 63, 68, 70, 74, 79, 81, 81, 83, 85, 92, 92, 97, 98, 99, 103, 109, 111, 115, 115, 119, 121, 128, 128, 132, 135, 137, 138, 142, 144, 145, 148, 150, 155, 160, 162, 163, 164, 185, 189, 221, 222, 298, 305, 452, 454, 456, 461, 465, 468, 472, 474, 478, 483]}, "(0, ζ, 0)": {"ζ = 0": [0, 0, 0, 56, 58, 59, 60, 66, 68, 72, 76, 76, 82, 86, 86, 90, 94, 95, 97, 101, 101, 104, 108, 111, 115, 117, 118, 119, 123, 125, 125, 128, 131, 133, 140, 141, 142, 145, 150, 156, 158, 158, 168, 169, 185, 193, 222, 223, 299, 307, 448, 453, 455, 458, 470, 471, 472, 473, 476, 485], "ζ = 1/4*": [19, 25, 32, 54, 56, 57, 59, 63, 72, 73, 74, 75, 78, 78, 88, 90, 91, 93, 96, 104, 105, 105, 108, 109, 113, 116, 121, 123, 124, 124, 126, 127, 133, 134, 137, 140, 143, 143, 151, 156, 159, 159, 166, 168, 186, 192, 222, 223, 300, 305, 448, 451, 456, 458, 471, 472, 472, 474, 477, 483], "ζ = 1/2": [36, 36, 45, 45, 58, 58, 62, 62, 66, 66, 73, 73, 80, 80, 81, 81, 95, 95, 101, 101, 108, 108, 109, 109, 113, 113, 118, 118, 126, 126, 128, 128, 134, 134, 138, 138, 142, 142, 155, 155, 158, 158, 166, 166, 188, 188, 223, 223, 302, 302, 449, 449, 458, 458, 473, 473, 474, 474, 480, 480]}, "(0, 0, ζ)": {"ζ = 0": [0, 0, 0, 56, 58, 59, 60, 66, 67, 72, 76, 76, 82, 86, 86, 90, 94, 95, 97, 101, 104, 107, 108, 111, 111, 117, 118, 119, 120, 125, 128, 131, 133, 134, 139, 140, 141, 145, 149, 158, 158, 160, 168, 169, 186, 188, 222, 223, 302, 302, 449, 453, 455, 458, 465, 470, 473, 476, 479, 485], "ζ = 1/4*": [19, 20, 29, 49, 50, 61, 63, 65, 68, 71, 72, 80, 81, 84, 86, 88, 93, 93, 98, 99, 103, 107, 108, 111, 111, 113, 120, 120, 124, 127, 128, 131, 134, 134, 138, 139, 142, 145, 150, 155, 160, 162, 167, 168, 187, 188, 222, 223, 302, 302, 449, 452, 455, 457, 466, 470, 474, 475, 481, 485], "ζ = 1/2": [35, 35, 37, 37, 54, 54, 63, 63, 69, 69, 71, 71, 85, 85, 87, 87, 93, 93, 98, 98, 105, 105, 109, 109, 111, 111, 121, 121, 127, 127, 129, 129, 135, 135, 136, 136, 144, 144, 152, 152, 162, 162, 166, 166, 188, 188, 222, 222, 302, 302, 450, 450, 456, 456, 468, 468, 474, 474, 483, 483]}}, "density_of_states": {"bin_width_cm-1": 25, "percent_of_modes": [1, 6, 12, 14, 14, 16, 10, 3, 3, 0, 0, 1, 3, 0, 0, 0, 0, 0, 12, 4]}, "mean_frequency_cm-1": 178, "mean_frequency_by_element_cm-1": {"Sr": 101, "P": 386, "Se": 134}, "debye_temperature_of_the_mean_frequency_K": 342, "widest_gap_cm-1": 141, "branch_groups": [{"branches": 44, "range_cm-1": [0, 169], "kinetic_energy_percent": {"Se": 69, "Sr": 27}}, {"branches": 2, "range_cm-1": [185, 193], "kinetic_energy_percent": {"Se": 77, "P": 19}}, {"branches": 2, "range_cm-1": [221, 223], "kinetic_energy_percent": {"Se": 97}}, {"branches": 2, "range_cm-1": [298, 307], "kinetic_energy_percent": {"P": 61, "Se": 39}}, {"branches": 10, "range_cm-1": [448, 485], "kinetic_energy_percent": {"P": 86, "Se": 14}}], "zero_point_energy_meV_per_atom": 33.1, "vibrational_free_energy_meV_per_atom": {"50 K": 32, "100 K": 27, "200 K": 4, "298 K": -28, "600 K": -171, "1000 K": -419}, "vibrational_entropy_J_per_K_mol_atoms": {"50 K": 5.5, "100 K": 14.6, "200 K": 27.7, "298 K": 36.5, "600 K": 53.1, "1000 K": 65.6}, "isochoric_heat_capacity_J_per_K_mol_atoms": {"50 K": 9.5, "100 K": 16.3, "200 K": 21.1, "298 K": 22.9, "600 K": 24.4, "1000 K": 24.7}, "isochoric_specific_heat_at_298_K_J_per_g_K": 0.322, "mean_on_site_force_constant_N_per_m": {"Sr": 59, "P": 307, "Se": 118}, "rms_displacement_along_one_axis_at_298_K_Å": {"Sr": 0.124, "P": 0.102, "Se": 0.119}, "rms_displacement_along_one_axis_at_0_K_Å": {"Sr": 0.048, "P": 0.047, "Se": 0.047}, "rms_displacement_by_axis_at_298_K_Å": {"Sr": {"a": 0.133, "b": 0.119, "c": 0.122}, "P": {"a": 0.105, "b": 0.102, "c": 0.102}, "Se": {"a": 0.121, "b": 0.122, "c": 0.115}}}, "structure": {"cell": {"a": 6.984, "b": 7.794, "c": 11.883, "beta": 124.42}, "sites": [["Sr", "4e", 0.213, 0.1084, 0.2511], ["P", "4e", 0.1227, 0.6064, 0.0636], ["Se", "4e", 0.109, 0.1965, 0.9461], ["Se", "4e", 0.28, 0.6996, 0.959], ["Se", "4e", 0.3676, 0.0018, 0.7655]], "relaxed_in": "r²SCAN+rVV10", "starting_structure": "a measured one from the Crystallography Open Database"}, "ground_state": {"method": "r²SCAN+rVV10", "program": "dft", "energy_above_hull_meV_per_atom": 0, "magnetic_order": "none"}, "notes_on_the_results": {"notes": ["The optical frequencies at Γ are without the shift of the longitudinal modes, which takes none above the highest.", "The zone's boundary is listed only where a wave doubles the cell. The softest mode there has 58% of its kinetic energy on Se and 34% on Sr."]}, "run_times": {"this_property": ["r²SCAN+rVV10 single point (20 atoms, 32 k-points): 39 s on 4 vCPUs (AMD EPYC).", "r²SCAN+rVV10 single point, 138 runs: from 14 s (20 atoms, 32 k-points) to 54 s (40 atoms, 16 k-points) on 16 vCPUs (AMD EPYC), summing to 72 min.", "r²SCAN DFPT permittivity and Born charges with their ground state (20 atoms, 36 k-points, further k-points of its own for the field's response): 45 s on 16 vCPUs (AMD EPYC).", "phonopy, phonon spectrum and thermal properties from given force constants (20 atoms): 5 s on 4 vCPUs (AMD EPYC).", "phonopy, phonon density of states from given force constants (20 atoms): 3 s on 4 vCPUs (AMD EPYC).", "phonopy, phonon dispersion from given force constants (20 atoms): 2 s on 4 vCPUs (AMD EPYC).", "Together these used 19 vCPU-hours."]}}